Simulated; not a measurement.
{"formula": "ZnGeP2", "space_group": "I-42d", "property": "the optical frequencies, with the atoms that move in each", "method": {"name": "lattice dynamics at Γ, starting from the crystal as relaxed in vdW-DF2", "program": "VASP 6.6.1", "run_in": "vdW-DF2", "as_run": ["VASP calculated the vibrations at Γ from displacements in vdW-DF2, for the relaxed crystal."], "in_general": "The harmonic frequencies at the zone centre of the primitive cell are calculated in the ground state's own method and magnetic order, for a metal or an insulator. They leave out the longitudinal shift, anharmonicity and the rest of the zone, so they can't show that a crystal is stable. Against 15 or more crystals' measurements, r²SCAN's and HSE06's highest frequency was typically 2 or 3% off, more if soft. Our DFT code gives the force constants, or VASP the forces on displaced atoms, from which our own scripts take them. The scripts impose the crystal's symmetry and the acoustic sum rule, and find the modes."}, "notes": ["VASP calculated the vibrations at Γ from displacements in vdW-DF2, for the relaxed crystal."], "structure": {"cell": {"a": 5.643, "c": 11.132}, "sites": [["Zn", "4a", 0, 0, 0], ["Ge", "4b", 0, 0, 0.5], ["P", "8d", 0.2536, 0.25, 0.125]], "relaxed_in": "vdW-DF2", "starting_structure": "a measured one from the Crystallography Open Database"}, "values": {"lowest_optical_vibration_at_Γ_in_cm⁻¹": 92, "highest_vibration_at_Γ_without_the_longitudinal_shift_in_cm⁻¹": 341}, "notes_on_the_results": {"notes": ["Optical vibrations at Γ in cm⁻¹, each with the element that has the largest share of its kinetic energy: 92 (×2, 68% Zn), 108 (51% Zn), 111 (69% Zn), 130 (×2, 53% Ge), 178 (×2, 49% Zn), 221 (70% Ge), 281 (100% P), 283 (100% P), 288 (×2, 84% P), 304 (74% P), 313 (×2, 78% P), 316 (100% P), 325 (×2, 69% P), 336 (89% P), 341 (84% P). In a polar crystal these are the transverse frequencies.", "Each element's frequency in cm⁻¹, if one of its atoms moved in every primitive cell, all in step, with the other atoms held, as a root mean square over sites and directions: Zn 150, Ge 195 and P 285. The root mean square of all the frequencies at Γ, with the three acoustic ones as zero, is 236 cm⁻¹."]}, "run_times": {"this_calculation": ["VASP, vdW-DF2 forces in one displaced cell for Γ phonons, 7 runs (8 atoms, 245 k-points): 2.4 to 5.4 min each on 16 vCPUs, summing to 28 min."]}}